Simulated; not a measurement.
{"formula": "C17H16ClN2O2P", "space_group": "P-1", "property": "Bader charges", "method": {"name": "r²SCAN+rVV10, with Bader's analysis of the density", "program": "our DFT code", "known_error": "In our tests on over 100 crystals, our DFT code's and VASP's mean charges of an element differed by 0.01 e in the median, and by about 0.3 e at most, in perchlorates, where our DFT code's match a calculation with all the electrons."}, "notes": ["Sites are numbered by element in the order of the structure's list, and are given only where an element's atoms differ by 0.05 e or more.", "A Bader charge is not an oxidation state: in a salt it's usually smaller, and in an alloy it also counts how the atoms share the space.", "Our own script averages the atoms' charges, and gives any maximum of the density on a bond between two like atoms of a non-metal or metalloid to those atoms.", "The remaining notes are on the crystal's structure and ground state.", "In a crystal of molecules, the gap in r²SCAN+rVV10 was typically 35 to 45% narrower than by G₀W₀ in our tests."], "structure": {"cell": {"a": 6.846, "b": 8.45, "c": 14.235, "alpha": 83.11, "beta": 81.22, "gamma": 77.93}, "sites": [["C", "2i", 0.0138, 0.2682, 0.0146], ["C", "2i", 0.0516, 0.0894, 0.1592], ["C", "2i", 0.1271, 0.1966, 0.0871], ["C", "2i", 0.1384, 0.9454, 0.8432], ["C", "2i", 0.1568, 0.6735, 0.242], ["C", "2i", 0.1737, 0.7689, 0.9879], ["C", "2i", 0.2245, 0.5138, 0.2199], ["C", "2i", 0.2491, 0.8768, 0.9169], ["C", "2i", 0.2872, 0.7841, 0.225], ["C", "2i", 0.3057, 0.6784, 0.5559], ["C", "2i", 0.3639, 0.1703, 0.4851], ["C", "2i", 0.3754, 0.7406, 0.6257], ["C", "2i", 0.4243, 0.4623, 0.1819], ["C", "2i", 0.4013, 0.694, 0.4615], ["C", "2i", 0.4367, 0.2304, 0.5589], ["C", "2i", 0.444, 0.4294, 0.8343], ["C", "2i", 0.4874, 0.7314, 0.1863], ["H", "2i", 0.0018, 0.7126, 0.2733], ["H", "2i", 0.0715, 0.3531, 0.9595], ["H", "2i", 0.1232, 0.4284, 0.2327], ["H", "2i", 0.1267, 0.0807, 0.5645], ["H", "2i", 0.1577, 0.0596, 0.4421], ["H", "2i", 0.2013, 0.0252, 0.7865], ["H", "2i", 0.2612, 0.7135, 0.0448], ["H", "2i", 0.2739, 0.2246, 0.0887], ["H", "2i", 0.3061, 0.7377, 0.6992], ["H", "2i", 0.288, 0.4715, 0.8631], ["H", "2i", 0.3629, 0.2152, 0.6314], ["H", "2i", 0.3455, 0.6477, 0.4052], ["H", "2i", 0.3954, 0.9065, 0.9178], ["H", "2i", 0.4168, 0.1398, 0.3377], ["H", "2i", 0.4114, 0.1829, 0.8273], ["H", "2i", 0.477, 0.337, 0.1663], ["P", "2i", 0.1958, 0.9925, 0.2539], ["O", "2i", 0.0548, 0.99, 0.3464], ["O", "2i", 0.3762, 0.0715, 0.2497], ["N", "2i", 0.2087, 0.0955, 0.4988], ["N", "2i", 0.4628, 0.1883, 0.3954], ["Cl", "2i", 0.1032, 0.5824, 0.5847]], "relaxed_in": "r²SCAN+rVV10", "starting_structure": "a measured one from the Crystallography Open Database"}, "values": {"mean_charges_e": {"C": 0.0, "H": 0.16, "P": 3.49, "O": -1.54, "N": -1.37, "Cl": -0.23}, "charges_of_unlike_sites_e": {"C1": -0.04, "C2": -0.67, "C3": -0.04, "C4": -0.05, "C5": -0.05, "C6": -0.04, "C7": -0.05, "C8": -0.03, "C9": -0.65, "C10": 0.11, "C11": 1.14, "C12": 0.55, "C13": -0.05, "C14": 0.01, "C15": 0.02, "C16": -0.05, "C17": -0.05, "H1": 0.04, "H2": 0.04, "H3": 0.07, "H4": 0.53, "H5": 0.51, "H6": 0.04, "H7": 0.07, "H8": 0.06, "H9": 0.13, "H10": 0.05, "H11": 0.08, "H12": 0.11, "H13": 0.06, "H14": 0.57, "H15": 0.06, "H16": 0.08}, "mean_basin_volumes_Å3": {"C": 11.2, "H": 5.9, "P": 4.1, "O": 18.1, "N": 14.8, "Cl": 30.5}}, "ground_state": {"method": "r²SCAN+rVV10", "program": "our DFT code", "energy_above_hull_meV_per_atom": 205, "magnetic_order": "none"}, "notes_on_the_results": {"notes": ["The basins leave out 3% of the cell, where the density is under 0.001 electrons per bohr³."]}, "run_times": {"this_property": ["Our DFT code, r²SCAN+rVV10 single point with Bader charges (78 atoms, 60 k-points): 38 s on 16 vCPUs (AMD EPYC)."]}}